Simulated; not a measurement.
{"film": "amorphous In–Zn oxide (In:Zn = 2:1)", "defect": "one added H", "method": "Plane-wave PAW DFT in VASP 6.6.1, with the potentials In_d, Ga_d_GW, Zn, O and H, at 450 eV, in a periodic amorphous cell of about 72 metal atoms, made self-consistent at the one k-point (¼, ¼, ¼). Each run begins with a rough one in PBEsol, which in a charged cell gives a BRMIX warning, as it starts from neutral atoms. Every run is a single point at a structure that r²SCAN relaxed in our DFT code, in a cell that a learned potential had quenched. A defect's structure is a minimum from a search about one site. It needn't be the lowest there, nor its charge the stable one. The cell has one defect for about 100 O, and a uniform background cancels any charge. Its O are matched to the perfect film's by the least movement, which also names any vacant site, and a distance from the defect is from the nearest of that site and its H. r²SCAN and LAK are meta-GGAs, and HSE06 is a screened hybrid. A quadrupole coupling, as NMR sees it, is C_Q = eQV_zz/h, where V_zz is the largest principal value in size of the electric field gradient at the nucleus, with the atoms at rest and no spin. η is that tensor's asymmetry, from 0 to 1, and near 1 the sign of C_Q means little. Q is 2.85783 for ²H, −25.58 for ¹⁷O, 772 for ¹¹⁵In, 107 for ⁷¹Ga and 122 for ⁶⁷Zn, in mb (Pyykkö, Mol. Phys. 116, 1328, 2018), the last good to 8%. The cores are frozen, so their polarisation is left out. The atoms described are any H, any hydroxyl's O, the nearest metal to any H on metal and, where electrons are trapped, the nearby metal or pair of metals whose spheres gain most s electrons in r²SCAN. Beside an H, those must also match the metals that hold the electrons in our DFT code. If that leaves no O or no metal, the most changed one is added, which is that within 4 Å whose 1s level the defect moves most, up or down. In, Ga and Zn count as bonded to O within 2.65, 2.35 and 2.5 Å, and to H within 2.45, 2.2 and 2.25, and H to O within 1.3.", "film's_making": "The film is modelled by 8 cubic, periodic and stoichiometric cells of 168 atoms, with no surface and no hydrogen of their own. A learned potential cooled each from a melt, at 30 K/ps from 1,900 to 700 K, at no pressure. Most compositions were cooled more slowly, but those like this one then tend to crystallise. r²SCAN relaxed the cells to zero pressure, though a cube keeps a shear stress of about 1 GPa, and aged them: it put a vacancy (neutral, and +2) or a proton at each O, or a hydride beside each metal atom, relaxed, undid that and relaxed again, and kept any form that was over 0.04 eV lower with no O–O or metal–metal bond. A wider search can still find lower ones. A sputtered or ALD film isn't made so, and its structure may differ.", "known_errors": "Against PySCF's r²SCAN with all electrons in 11 small molecules, the gradients at In, Ga and Zn were on average 10 to 12% too small with the usual potentials, and 2 to 4% with semicore ones, which free the next s and p shells. With either they were about 4% too small at O, and 3% too large at H. In four cells of amorphous InGaZnO₄, semicore potentials raised In's by 10%, Ga's by 9% and Zn's by 4%. No value here is corrected for that. In five defects' cells with the usual potentials, a cutoff of 600 eV or four k-points moved an element's in r²SCAN by under 1% on average. No larger cell was tried, and no second code has repeated a film.", "lab_check": "Against seven measured couplings of Zn, Ga and O in crystalline oxides and hydroxides, r²SCAN's median miss was 20%, which misses our bar of 15%, LAK's 20% and HSE06's 18%. r²SCAN's were 20 to 26% too small at three Ga, 43% at the one Zn, and up to 17% too large at three O. With semicore potentials, which we tried afterwards, its median miss was 18%. We found none at In or H, or in a film.", "series": "Quadrupole couplings: added H atoms in amorphous In–Zn oxide (In:Zn = 2:1)", "cell": {"name": "cell 8, site 113", "atoms_with_no_defect": "In48 Zn24 O96", "side_Å": 13.08, "film's_density_g/cm³": 6.48}, "charge": "−1", "hydrogen_is": "H on metal", "atoms_within_4_Å_of_the_defect_or_described_below,_by_their_numbers_in_this_cell,_xyz_in_Å": "H 168: 0.00 0.00 0.00; Zn 51: -1.83 0.10 0.55; In 33: 1.11 1.42 0.88; Zn 59: -0.23 0.83 -1.87; O 132: -1.11 1.88 1.41; O 130: -2.13 0.65 -1.38; O 153: 0.29 -0.94 -2.53; O 123: 0.82 2.37 -1.06; O 82: 2.70 0.50 -0.37; O 122: -1.64 -2.23 -0.61; Zn 54: 2.13 -0.67 -1.77; O 104: 0.96 0.22 2.70; O 113: -1.62 -0.89 2.28; In 35: 0.12 -2.94 -1.46; O 115: 2.17 -2.54 -0.82; In 26: 0.09 -1.74 3.22; In 40: -1.21 1.02 3.34; In 4: -3.03 -1.16 -1.85; Zn 62: 2.65 -2.43 1.10", "about_this_form": ["This form came from a search for H on metal, which usually isn't the lowest at this charge: in r²SCAN a hydroxyl beside a metal–metal bond is often lower."], "nuclei": [{"nucleus": "²H of atom 168", "is": "an H on metal", "neighbours_(and_how_many_O_each_metal_has)": "Zn at 1.91 Å (4 O), In at 2.01 Å (6 O), Zn at 2.06 Å (4 O); nearest O at 2.59 and 2.62 Å", "C_Q_MHz": {"r²SCAN": 0.019, "LAK": 0.02, "HSE06": 0.02}, "η": {"r²SCAN": 0.65, "LAK": 0.68, "HSE06": 0.67}}, {"nucleus": "¹⁷O of atom 132", "is": "the most changed O within 4 Å", "neighbours_(and_how_many_O_each_metal_has)": "Zn at 2.10 Å (4 O), In at 2.11 Å (4 O), In at 2.11 Å (6 O), In at 2.32 Å (6 O)", "from_the_defect_Å": 2.59, "in_the_perfect_film": "Zn at 1.99 Å (4 O), In at 2.14 Å (6 O), In at 2.15 Å (4 O), In at 2.29 Å (6 O)", "moved_from_there_Å": 0.16, "in_the_perfect_film_in_r²SCAN": {"C_Q_MHz": -1.95, "η": 0.75}, "C_Q_MHz": {"r²SCAN": 2.45, "LAK": 2.3, "HSE06": 2.57}, "η": {"r²SCAN": 0.6, "LAK": 0.56, "HSE06": 0.6}}, {"nucleus": "⁶⁷Zn of atom 51", "is": "the nearest metal to an H on metal", "neighbours": "O at 2.00, 2.03, 2.10 and 2.13 Å; H at 1.91 Å; nearest metal In at 2.97 Å", "from_the_defect_Å": 1.91, "in_the_perfect_film": "O at 1.97, 1.97, 1.99 and 2.04 Å; nearest metal In at 2.93 Å", "moved_from_there_Å": 0.41, "in_the_perfect_film_in_r²SCAN": {"C_Q_MHz": 30.9, "η": 0.03}, "C_Q_MHz": {"r²SCAN": -18.6, "LAK": 19.2, "HSE06": 19.2}, "η": {"r²SCAN": 0.99, "LAK": 0.97, "HSE06": 0.97}}], "other_atoms_within_4_Å": {"columns": "the atom (and its neighbours), its distance from the defect in Å, C_Q in MHz in the perfect film in r²SCAN, the same here in r²SCAN, LAK and HSE06, and η here in r²SCAN", "rows": ["In 33 (6 O and 1 H, was 6 O) 2.01 191 109 107 -112 0.96", "Zn 59 (4 O and 1 H, was 4 O) 2.06 -14.9 -11.1 -11.2 -11.3 0.82", "O 130 (In2Zn2) 2.62 1.58 2.45 2.28 2.64 0.54", "O 153 (In2Zn2) 2.72 2.62 2.42 2.32 2.50 0.92", "O 123 (In3Zn) 2.72 2.54 -2.19 -2.04 -2.38 0.73", "O 82 (In3Zn) 2.77 2.82 2.44 2.33 2.51 0.50", "O 122 (In3) 2.83 3.84 3.61 3.35 3.84 0.41", "Zn 54 (5 O) 2.85 -22.7 -23.3 -23.8 -24.3 0.26", "O 104 (In4) 2.88 2.17 2.53 2.35 2.72 0.47", "O 113 (In3Zn) 2.93 -2.44 -2.16 -2.03 -2.27 0.76", "In 35 (5 O) 3.28 -131 -127 -125 -134 0.70", "O 115 (InZn3) 3.44 2.47 2.55 2.52 2.57 0.33", "In 26 (6 O) 3.66 -283 -268 -265 -284 0.44", "In 40 (6 O) 3.69 -138 -159 -158 -167 0.63", "In 4 (5 O) 3.74 280 286 283 302 0.49", "Zn 62 (4 O) 3.76 11.0 12.6 13.1 12.8 0.48"]}, "run_times": ["r²SCAN ground state, with core levels and field gradients, in VASP, 2 runs (168 to 169 atoms): 753 to 870 s each on 16 vCPUs (AMD EPYC).", "LAK ground state, with core levels and field gradients, in VASP (169 atoms): 775 s on 16 vCPUs (AMD EPYC).", "HSE06 ground state, with core levels and field gradients, in VASP (169 atoms): 2,511 s on 16 vCPUs (Intel Xeon)."]}